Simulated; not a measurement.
{"formula": "La2Ir5Si4", "space_group": "Fmmm", "property": "orbital make-up of the electronic states", "method": {"name": "r²SCAN, with Löwdin's projections of the states", "program": "our DFT code", "known_error": "In our tests on 61 crystals, our DFT code and VASP agreed within 0.05 eV on a centre and 1 point on a share nine times in ten, but another choice of orbitals often changes a share by 10 to 60% of itself, and typically moves a centre by 0.1 eV, or by 0.3 for an early metal's d and 0.7 for a metal's p."}, "notes": ["Our DFT code projects the states on free atoms' orbitals, made orthogonal by Löwdin's method, and our own script averages over energy, so counts and shares are approximate.", "A shell's centre is the mean energy of the middle 80% of its filled states, over all its element's atoms, and its marks are the means around their 10% and 90% points. Its count includes its share of the bonds, so a formally empty shell has one too.", "Energies are from the Fermi level, and states are counted down to −12 eV, or −17 for La 5d and Si 3p. A shell may have gaps between its marks, so its centre is a mean and needn't be a level. Weight in a distant band can pull a mark far out, and the centre too.", "Densities of states are of both spins, and are converged to about 5%, except beside narrow peaks and in dips. Those at the Fermi level are averaged over about 0.1 eV, so beside a steep edge they take in its tail.", "The rest of the states lies in shells that aren't named, such as most elements' outer s, or in no orbital, as between the atoms. Most metals' empty p shells aren't projected on, so their neighbours' counts and shares take in part of that weight.", "The d shell of La is wide enough to take in part of the neighbours' states, so its weight in the filled states and at the Fermi level can be too high.", "The f shell of La is empty in the free atom, so its count is mixed in from other states, and its weight in the filled states and at the Fermi level depends much on the projection.", "These states are calculated without spin–orbit coupling, which would split Ir 5d."], "structure": {"cell": {"a": 5.656, "b": 9.888, "c": 14.053}, "sites": [["La", "8i", 0, 0, 0.37], ["Ir", "4a", 0, 0, 0], ["Ir", "8e", 0.25, 0.25, 0], ["Ir", "8f", 0.25, 0.25, 0.25], ["Si", "16m", 0, 0.1608, 0.129]], "relaxed_in": "r²SCAN", "starting_structure": "a calculated one from the Alexandria database"}, "values": {"filled_shells": {"La 5d": {"electrons_per_atom": 2.1, "centre_eV": -3.18, "lower_mark_eV": -8.0, "upper_mark_eV": -0.5}, "La 4f": {"electrons_per_atom": 0.2, "centre_eV": -2.33, "lower_mark_eV": -5.5, "upper_mark_eV": -0.3}, "Ir 5d": {"electrons_per_atom": 8.1, "centre_eV": -3.53, "lower_mark_eV": -6.3, "upper_mark_eV": -1.5}, "Si 3p": {"electrons_per_atom": 2.7, "centre_eV": -4.53, "lower_mark_eV": -7.2, "upper_mark_eV": -1.3}}, "states_at_the_fermi_level_per_eV_per_atom": 0.44, "mean_states_per_eV_per_atom_in_ranges_from_the_fermi_level": {"−1.5 to 0 eV": 0.44, "−0.3 to 0 eV": 0.41, "0 to 0.3 eV": 0.5, "0 to 1.5 eV": 0.49}, "shares_at_the_fermi_level_percent": {"Ir 5d": 32, "La 5d": 26, "Si 3p": 25, "La 4f": 4, "the rest": 13}, "states_at_the_fermi_level_per_eV_per_atom_of_its_element": {"La 5d": 0.62, "La 4f": 0.092, "Ir 5d": 0.31, "Si 3p": 0.3}}, "ground_state": {"method": "r²SCAN", "program": "our DFT code", "energy_above_hull_meV_per_atom": 89, "magnetic_order": "none"}, "notes_on_the_results": {"notes": ["Within 1.5 eV of the Fermi level the density of states, per eV and atom and averaged over about 0.1 eV, is highest (0.76) at +1.15 eV. Within 1.5 eV of the Fermi level it is lowest (0.23) at +0.70 eV."]}, "run_times": {"this_property": ["Our DFT code, r²SCAN single point with density of states (11 atoms, 8×8×8 k-mesh, 14×14×14 k-mesh for the density of states): 27 s on 16 vCPUs (AMD EPYC)."]}}